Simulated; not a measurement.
{"formula": "ScMoGe", "space_group": "Pnma", "property": "optical response and colour of a metal", "method": {"name": "r²SCAN", "program": "dft", "known_error": "In our tests on 21 metals, its reflectance near 633 nm missed the measured one by 4 percentage points in the median, but by 19 to 28 in copper, TiN and AuAl₂, and in an earlier test by 38 in VN."}, "notes": ["The spectrum is that of independent particles, without local fields or spin–orbit coupling. The free electrons' damping isn't calculated, but taken as 0.1 eV. The transitions between bands are smeared by 0.1 eV, and their lifetimes, which would smooth peaks and dips, are left out.", "A reflectance is a flat surface's at normal incidence, and the colour is that of its mirror reflection in daylight. They and ε are means over polarisations. The film is free-standing and has that mean ε, and the sunlight is AM1.5G. The sphere is far smaller than the wavelength, and a value for a range is a mean over photon energy.", "The lowest plasmon is taken as the first energy at which ε₁ rises through zero with an ε₂ under 2, or under 5 if that zero is sharp. The strongest peak of energy loss can lie far higher. Over 8 eV ε₁ often grazes zero, so the plasmon can be many eV wide, and another zero could have counted. Its energy hasn't been tested against measurement."], "structure": {"cell": {"a": 7.077, "b": 3.567, "c": 8.305}, "sites": [["Sc", "4c", 0.05, 0.25, 0.1651], ["Mo", "4c", 0.1206, 0.25, 0.5555], ["Ge", "4c", 0.2491, 0.25, 0.8594]], "relaxed_in": "r²SCAN", "starting_structure": "a calculated one from the Open Quantum Materials Database"}, "values": {"unscreened_plasma_energy_of_free_electrons_eV": 3.02, "least_unscreened_plasma_energy_over_polarisations_eV": 2.48, "polarisation_of_plasmon_and_onset": "along b", "lowest_plasmon_eV": 18.35, "interband_onset_eV": null, "reflectance_percent": {"450 nm": 52, "550 nm": 51, "633 nm": 52, "650 nm": 52}, "permittivity_at_633_nm": {"ε1": 8.2, "ε2": 24}, "interband_ε2": {"0.5 eV": 31, "0.75 eV": 24, "1 eV": 28, "1.25 eV": 26, "1.5 eV": 22, "2 eV": 23, "3 eV": 18, "5 eV": 8.2}, "colour_CIELAB": {"L*": 77, "a*": 1, "b*": 0, "C*": 1}, "sunlight_absorbed_by_an_opaque_piece_percent": 47, "daylight_through_a_10_nm_film_percent": 20, "width_of_hyperbolic_range_eV": 0.0, "absorption_of_a_small_sphere_in_water_um2_per_um3": {"400 to 700 nm": 11, "700 to 1350 nm": 4.3}, "mean_interband_ε2_from_800_to_2500_nm": 25}, "ground_state": {"method": "r²SCAN", "program": "dft", "energy_above_hull_meV_per_atom": 0, "magnetic_order": "none"}, "notes_on_the_results": {"notes": ["The free electrons' plasma energy is 3.02 eV (2.5 along a, 3.6 along b and 2.9 along c). The plasmon is given for light polarised along b, where the crystal conducts best. That polarisation's ε₁ first rises through zero at 0.64 eV, but with an ε₂ of 23 that is too damped to count as a plasmon. The lowest zero that is sharp, or has little loss, is the plasmon at 18.35 eV.", "Up to 8 eV, the mean ε₂ of the transitions between bands has a local peak of 29 at 1.1 eV. For light polarised along b, the ε₂ of the transitions between bands is already over 1 at 0.3 eV, the lowest energy that is looked at, so no onset is given. A clear window, in which it stays under 1 just above the plasmon, is looked for only where the plasmon lies under 5 eV.", "At 633 nm, depending on the polarisation, it reflects 54% along a, 51% along b and 52% along c, a contrast of 3 points.", "The absorption of a small sphere of it in water has no strong, clear peak between 0.5 and 5 eV, but rises to 58 μm² per μm³ by 5 eV. The sphere's plasmon needs ε₁ near −3.5 and a small ε₂.", "From 2.58 eV to 4.06 eV, ε₁ is negative for one polarisation and positive for another, and that is the widest of several such stretches. But to count as hyperbolic it has to be larger in size than ε₂ in both, and no such range is 0.05 eV wide. Within that stretch it comes nearest at 3.72 eV, where ε is 0.63 + 12i along a, −3.6 + 13i along b and 2.6 + 14i along c."]}, "run_times": {"this_property": ["r²SCAN single point with independent-particle optics (12 atoms, 288 k-points, 144-point k-mesh for the optics, 182 bands, k·p interpolation between the k-points): 2.2 min on 4 vCPUs (AMD EPYC)."]}}